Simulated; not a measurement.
{"formula": "HfSb", "space_group": "Cmcm", "property": "optical response and colour of a metal", "method": {"name": "r²SCAN", "program": "dft", "known_error": "In our tests on 21 metals, its reflectance near 633 nm missed the measured one by 4 percentage points in the median, but by 19 to 28 in copper, TiN and AuAl₂, and in an earlier test by 38 in VN."}, "notes": ["The spectrum is that of independent particles, without local fields or spin–orbit coupling. The free electrons' damping isn't calculated, but taken as 0.1 eV. The transitions between bands are smeared by 0.1 eV, and their lifetimes, which would smooth peaks and dips, are left out.", "A reflectance is a flat surface's at normal incidence, and the colour is that of its mirror reflection in daylight. They and ε are means over polarisations. The film is free-standing and has that mean ε, and the sunlight is AM1.5G. The sphere is far smaller than the wavelength, and a value for a range is a mean over photon energy.", "The lowest plasmon is taken as the first energy at which ε₁ rises through zero with an ε₂ under 2, or under 5 if that zero is sharp. The strongest peak of energy loss can lie far higher. Over 8 eV ε₁ often grazes zero, so the plasmon can be many eV wide, and another zero could have counted. Its energy hasn't been tested against measurement."], "values": {"unscreened_plasma_energy_of_free_electrons_eV": 2.28, "least_unscreened_plasma_energy_over_polarisations_eV": 2.2, "polarisation_of_plasmon_and_onset": "none, as they are those of the mean ε", "lowest_plasmon_eV": 17.81, "interband_onset_eV": null, "reflectance_percent": {"450 nm": 46, "550 nm": 47, "633 nm": 49, "650 nm": 49}, "permittivity_at_633_nm": {"ε1": 8.0, "ε2": 20}, "interband_ε2": {"0.5 eV": 32, "0.75 eV": 26, "1 eV": 23, "1.25 eV": 23, "1.5 eV": 22, "2 eV": 20, "3 eV": 15, "5 eV": 15}, "colour_CIELAB": {"L*": 75, "a*": 1, "b*": 2, "C*": 2}, "sunlight_absorbed_by_an_opaque_piece_percent": 50, "daylight_through_a_10_nm_film_percent": 24, "width_of_hyperbolic_range_eV": 0.0, "absorption_of_a_small_sphere_in_water_um2_per_um3": {"400 to 700 nm": 12, "700 to 1350 nm": 4.2}, "mean_interband_ε2_from_800_to_2500_nm": 24}, "structure": {"cell": {"a": 3.79, "b": 10.405, "c": 13.959}, "sites": [["Hf", "4c", 0, 0.1162, 0.25], ["Hf", "8f", 0, 0.4289, 0.108], ["Sb", "4c", 0, 0.8281, 0.25], ["Sb", "8f", 0, 0.1419, 0.0491]], "relaxed_in": "r²SCAN", "starting_structure": "a calculated one from the Materials Project"}, "ground_state": {"method": "r²SCAN", "program": "dft", "energy_above_hull_meV_per_atom": 0, "magnetic_order": "none"}, "notes_on_the_results": {"notes": ["The free electrons' plasma energy is 2.28 eV (2.4 along a, 2.2 along b and 2.3 along c). The mean ε₁ first rises through zero at 0.35 eV, but with an ε₂ of 44 that is too damped to count as a plasmon. The lowest zero that is sharp, or has little loss, is the plasmon at 17.81 eV.", "The mean ε₂ of the transitions between bands is already over 1 at 0.3 eV, the lowest energy that is looked at, so no onset is given. A clear window, in which it stays under 1 just above the plasmon, is looked for only where the plasmon lies under 5 eV.", "At 633 nm, depending on the polarisation, it reflects 48% along a, 53% along b and 46% along c, a contrast of 6 points by the unrounded values.", "The absorption of a small sphere of it in water has no strong, clear peak between 0.5 and 5 eV, but rises to 34 μm² per μm³ by 5 eV. The sphere's plasmon needs ε₁ near −3.5 and a small ε₂.", "From 4.95 eV to 5.17 eV, ε₁ is negative for one polarisation and positive for another, and that is the widest of several such stretches. But to count as hyperbolic it has to be larger in size than ε₂ in both, and no such range is 0.05 eV wide. Within that stretch it comes nearest at 5.09 eV, where ε is −0.50 + 14i along a, −1.2 + 15i along b and 1.4 + 16i along c."]}, "run_times": {"this_property": ["r²SCAN single point with independent-particle optics (12 atoms, 288 k-points, 108 empty bands): 72 min on 4 vCPUs (AMD EPYC)."]}}